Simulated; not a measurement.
{"formula": "K3MoF8", "space_group": "C2/c", "property": "effective masses", "method": {"name": "r²SCAN+U without spin–orbit coupling or phonons, as the bare bands' conductivity masses, averaged over each edge's carriers at 300 K", "program": "The DFT code and BoltzTraP2 26.3.1"}, "notes": ["A carrier's mass is the harmonic mean over directions.", "The distance to the next band is the least at one k-point, among the states within 0.1 eV of the edge.", "A density-of-states mass is that of one band with both spins which would hold as many carriers.", "The moments are held in their order, which a real crystal may have lost at 300 K. Another order, even of nearly the same energy, can halve or double a heavy mass.", "Values are capped at 50 mₑ. A heavier mass is only rough, and the interpolation's noise can make it far too light.", "These masses can depend strongly on the U, and with the same U two codes differed by a quarter in one of our tests. Real carriers in such a crystal may hop as small polarons, which are left out.", "Coordinates of k are in the reciprocal axes of the conventional cell.", "The remaining notes are on the crystal's structure and ground state.", "The gap in r²SCAN+U may be too narrow, but a U on Mo or W can also open a gap in a crystal that is really a metal.", "r²SCAN+U can choose the wrong magnetic order, or give one to a crystal that really has none.", "A U can give moments to a compound with one d electron that really has none, as it does the metal SrVO₃, and VO₂, whose ions really pair."], "caution": "Some of these results are doubtful; see the notes after them.", "structure": {"cell": {"a": 12.163, "b": 6.014, "c": 12.044, "beta": 120.81}, "sites": [["K", "4a", 0, 0, 0], ["K", "8f", 0.221, 0.4893, 0.1058], ["Mo", "4e", 0, 0.433, 0.25], ["F", "8f", 0.0069, 0.382, 0.6158], ["F", "8f", 0.1078, 0.2473, 0.4071], ["F", "8f", 0.1178, 0.2566, 0.2124], ["F", "8f", 0.1657, 0.4052, 0.8434]], "relaxed_in": "r²SCAN+U (U = 2.7 eV on Mo)", "starting_structure": "a guess, made by putting other elements into another crystal's structure, and relaxing or resizing it with learned potentials"}, "values": {"electron_mass_mₑ": "over 50", "electron_masses_by_direction_mₑ": {"along b": 42, "at 4° from a": 43, "at 4° from the normal to the ab plane": "over 50"}, "electron_density_of_states_mass_mₑ": 16, "effective_density_of_conduction_states_at_300_K_per_cm3": 1.7e+21, "conduction_bottom_at": "near k = (0, 0.65, 0)", "distance_to_the_next_conduction_band_of_its_spin_eV": 0.0, "distance_to_the_conduction_bottom_of_the_other_spin_eV": 0.3, "hole_mass_mₑ": 26, "hole_masses_by_direction_mₑ": {"at 2° from c": 10, "at 2° from the normal to the bc plane": "over 50", "along b": "over 50"}, "hole_density_of_states_mass_mₑ": 14, "effective_density_of_valence_states_at_300_K_per_cm3": 1.3e+21, "valence_top_at": "Γ", "distance_to_the_next_valence_band_of_its_spin_eV": 0.0, "distance_to_the_valence_top_of_the_other_spin_eV": 1.57}, "ground_state": {"method": "r²SCAN+U", "program": "dft", "energy_above_hull_meV_per_atom": 0, "magnetic_order": "ferromagnetic", "kind_of_order_is_decided_in_this_method": false}, "notes_on_the_results": {"notes": ["Electrons, whose edge lies at a point near k = (0, 0.65, 0): 41.5 mₑ along b, 43.0 at 4° from a and 120 at 4° from the normal to the ab plane, with a harmonic mean of 54. Their density-of-states mass, that of one band with both spins which would hold as many carriers as all their valleys do, is 16.5 mₑ. At the edge's own wavevector, the next band of its spin lies 0.03 eV higher. Among the states within 0.1 eV of the edge, that vertical distance falls to zero. The other spin's edge lies about 0.30 eV higher.", "Holes, whose edge lies at Γ: 10.3 mₑ at 2° from c, 78 at 2° from the normal to the bc plane and 190 along b, with a harmonic mean of 26.1. Their density-of-states mass, that of one band with both spins which would hold as many carriers as all their valleys do, is 14.1 mₑ. At the edge's own wavevector, the next band of its spin lies 0.06 eV lower. Among the states within 0.1 eV of the edge, that vertical distance falls to zero. The other spin's edge lies about 1.57 eV lower.", "HSE06 puts the conduction bottom at zone-boundary point k = (1, 0, −1), so the electrons' masses may differ from these.", "HSE06 puts the valence top at zone-boundary point k = (0.5, 0.5, 0), so the holes' masses may differ from these.", "The remaining notes are on the crystal's structure and ground state.", "The magnetic order is undecided, since the lowest states are too close to rank with confidence."], "on_the_method": {"known_error": "We have no test on magnets or on bands as narrow as its electrons' and holes', whose masses depend strongly on the functional and the U, and whose real carriers often hop as small polarons."}}, "run_times": {"this_property": ["r²SCAN+U single point with band energies, 6 runs (24 atoms, 96 k-points, spin-polarised): from 14 s (bands at 5 k-points) to 2.1 min (bands at 320 k-points) on 16 vCPUs (Intel Xeon), summing to 7.3 min.", "BoltzTraP2, band interpolation and Boltzmann transport (24 atoms, 8 bands, 216 irreducible k-points): 4 s on 4 vCPUs (Intel Xeon).", "Together these used 2.0 vCPU-hours."]}}